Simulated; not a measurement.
{"formula": "SrCaAl", "space_group": "Cmcm", "property": "plasma frequency and Fermi velocity", "method": {"name": "r²SCAN", "program": "The DFT code and BoltzTraP2 26.3.1", "known_error": "In our tests on 28 metals, its plasma frequencies missed the measured ones by 13% in the median and were mostly too high, most of all in the magnets Fe and FeSn, at 1.7 and 2.6 times the measured."}, "notes": ["BoltzTraP2 interpolated the bands from 2775 irreducible k-points. The sums over the Fermi surface are at 300 K, without spin–orbit coupling. The plasma frequency is Drude's, unscreened. All electrons are taken to have one mean free path λ, which isn't calculated. Correlations that make electrons heavier are left out.", "These are the figures of the magnetic order that is given, and can change much with that order."], "caution": "The crystal's structure or ground state is in some doubt; see the notes after the results.", "values": {"plasma_frequency_eV": 2.77, "rms_fermi_velocity_1e5_m_per_s": 4.06, "resistivity_times_mean_free_path_1e-16_ohm_m2": 30.1, "lowest_plasma_frequency_eV": 2.25, "highest_plasma_frequency_eV": 3.32, "resistivity_times_mean_free_path_along_best_axis_1e-16_ohm_m2": 21.4, "resistivity_times_mean_free_path_along_worst_axis_1e-16_ohm_m2": 41.4, "spin_polarisation_of_current_percent": -16}, "structure": {"cell": {"a": 4.544, "b": 22.837, "c": 4.412}, "sites": [["Sr", "4c", 0, 0.1853, 0.25], ["Ca", "4c", 0, 0.4318, 0.25], ["Al", "4c", 0, 0.033, 0.25]], "relaxed_in": "r²SCAN", "starting_structure": "a calculated one from the Alexandria database"}, "ground_state": {"method": "r²SCAN", "program": "dft", "energy_above_hull_meV_per_atom": 39, "magnetic_order": "ferromagnetic", "kind_of_order_is_decided_in_this_method": false}, "notes_on_the_results": {"notes": ["The plasma frequency is 3.32 eV along a, 2.61 along c and 2.25 along b, with a root mean square of 2.77.", "The resistivity times λ is 21.4 × 10⁻¹⁶ Ω m² along a, 34.6 along c and 41.4 along b, with a harmonic mean of 30.1.", "The mean plasma frequency is 1.79 eV for the majority spin and 2.11 eV for the minority spin, which add in squares. In these sums the two spins have 0.35 and 0.33 states per eV and atom, with root-mean-square velocities of 3.64 and 4.46 × 10⁵ m/s. With one relaxation time, the current's spin polarisation is 16%, in favour of the minority spin.", "The remaining notes are on the crystal's structure and ground state.", "The magnetic order is undecided, since no order with opposed spins was tried. DFT often gives a metal weak moments that the real one lacks, so this one's may not be real."]}, "run_times": {"this_property": ["r²SCAN single point with band energies, 10 runs (6 atoms, 432 k-points, spin-polarised): from 17 s (bands at 70 k-points) to 57 s (bands at 1,387 k-points) on 16 vCPUs (AMD EPYC), summing to 5.5 min.", "BoltzTraP2, band interpolation and Boltzmann transport, 5 runs (6 atoms): from 4 s (12 bands, 70 irreducible k-points) to 55 s (12 bands, 2,775 irreducible k-points) on 4 vCPUs (AMD EPYC), summing to 80 s.", "Together these used 93 vCPU-minutes."]}}